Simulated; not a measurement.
{"formula": "Sr2Pd6AuGe", "space_group": "C2/m", "property": "electric field gradients and quadrupole couplings", "method": {"name": "r²SCAN", "program": "our DFT code", "known_error": "These runs use's own PAW data, which differ from the ground state's."}, "notes": ["The gradients are for atoms at rest. Vzz is the tensor's principal value of largest size. A coupling is the size of eQVzz/h, for the isotope's tabulated quadrupole moment Q (Stone, IAEA, INDC(NDS)-0833, 2021). A site's number counts its element's sites in the structure's order.", "Spin–orbit coupling is left out, which can move the gradients at and beside Au. In our tests it moved some heavy elements' by next to nothing, and Bi's in Bi₂Se₃ by over half."], "caution": "Some of these results are doubtful; see the notes after them.", "values": {"sites": {"Sr": {"Vzz_1e21_V_per_m2": 1.28, "asymmetry": 0.06, "isotope": "87Sr", "quadrupole_coupling_size_MHz": 9.41, "highest_NQR_line_MHz": 1.57}, "Pd1": {"Vzz_1e21_V_per_m2": 7.13, "asymmetry": 0.98, "isotope": "105Pd", "quadrupole_coupling_size_MHz": 114, "highest_NQR_line_MHz": 30.2}, "Pd2": {"Vzz_1e21_V_per_m2": -9.07, "asymmetry": 0.44, "isotope": "105Pd", "quadrupole_coupling_size_MHz": 145, "highest_NQR_line_MHz": 41.9}, "Au": {"Vzz_1e21_V_per_m2": -33.1, "asymmetry": 0.25, "Vzz_axis": "at 36° to its shortest bond (to Pd)", "isotope": "197Au", "quadrupole_coupling_size_MHz": 438, "highest_NQR_line_MHz": 221}, "Ge": {"Vzz_1e21_V_per_m2": -12.8, "asymmetry": 0.24, "isotope": "73Ge", "quadrupole_coupling_size_MHz": 60.8, "highest_NQR_line_MHz": 10.1}}}, "structure": {"cell": {"a": 11.967, "b": 5.454, "c": 8.685, "beta": 132.12}, "sites": [["Sr", "4i", 0.2669, 0, 0.7993], ["Pd", "4i", 0.2515, 0, 0.4104], ["Pd", "8j", -0.0005, 0.2468, 0.73], ["Au", "2a", 0, 0, 0], ["Ge", "2d", 0, 0.5, 0.5]], "relaxed_in": "r²SCAN", "starting_structure": "a calculated one from the Alexandria database"}, "ground_state": {"method": "r²SCAN", "program": "our DFT code", "energy_above_hull_meV_per_atom": 73, "magnetic_order": "none"}, "notes_on_the_results": {"notes": ["By Löwdin's projections in our DFT code, Au's d orbitals hold 9.68 electrons, and dxy + dx²−y² − (dxz + dyz)/2 − dz² is +0.06, with z along the axis of Vzz. These counts move charge from anions to cations, so they compare only between sites with like neighbours, and to about 0.03 electron. A positive imbalance makes Vzz more positive, but uneven p orbitals, which aren't counted, often outweigh it.", "The gradient at Pd1 and Pd2 is what is left of large parts that cancel. In our repeats of gradients over 0.3 × 10²¹ V/m² that passed our other checks, our DFT code's and VASP's sizes differed by over a quarter at 3 of 36 sites of Pd.", "The gradient at Au is less sure than the known error says. Those of linear gold(I) were 11 to 38% too small, and those of square-planar gold(III) up to 1.9 mm/s off, most of all where the measured one is near zero.", "At Sr, Pd1, Pd2 and Ge, a coarser mesh of k-points may change the gradient by up to a quarter, or by 0.04 × 10²¹ V/m² where it is small.", "Where the asymmetry is near 1, Vzz's sign and axis say little."]}, "run_times": {"this_property": ["Our DFT code, r²SCAN single point with electric field gradients (10 atoms, 2,025 k-points): 1.9 min on 16 vCPUs (Intel Xeon).", "Our DFT code, r²SCAN single point with electric field gradients on a coarser k-mesh as a check (10 atoms, 900 k-points): 2.3 min on 4 vCPUs (Intel Xeon).", "Our DFT code, r²SCAN single point (10 atoms, 486 k-points): 16 s on 16 vCPUs (AMD EPYC).", "Together these used 43 vCPU-minutes."]}}